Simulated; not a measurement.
{"formula": "Ca2Ni6SiC", "space_group": "R-3m", "property": "relaxed structure and formation energy", "method": {"name": "r²SCAN", "program": "dft", "known_error": "On alloys and other crystals with few anions or none in our tests, it missed measured formation enthalpies by 0.05 eV per atom and volumes by 1.5% on average. Its competing phases and elements may have used any of our builds. Put on one zero, their energies agreed within 0.13 meV per atom in nine of ten, but about one magnetic run in fifty ended in another state."}, "notes": ["A learned potential took the relaxation's first steps, and DFT finished it. No distortion of lower symmetry was looked for, except any that an order of spins or orbitals brings, so the crystal may be unstable against one.", "The hull is built from a list of measured and predicted phases of these elements, in the same method. Most of those were relaxed by a learned potential and then loosely by DFT, which in a few left the potential's cell as it was.", "In our tests the cohesive energies of 22 transition metals missed by 0.4 eV per atom on average, and a compound carries its elements' errors in proportion.", "The states at the Fermi level are averaged over about 0.1 eV.", "Our list of phases has no other structure of this formula, so none was compared."], "structure": {"cell": {"a": 5.304, "c": 16.744}, "sites": [["Ca", "6c", 0, 0, 0.2839], ["Ni", "18h", 0.1541, 0.8459, 0.1108], ["Si", "3a", 0, 0, 0], ["C", "3b", 0, 0, 0.5]], "relaxed_in": "r²SCAN", "before_relaxation": {"source": "a calculated one from the Alexandria database", "space_group": "R-3m", "cell": {"a": 5.339, "c": 16.889}, "sites": [["Ca", "6c", 0, 0, 0.2837], ["Ni", "18h", 0.1553, 0.8447, 0.11], ["Si", "3a", 0, 0, 0], ["C", "3b", 0, 0, 0.5]]}}, "values": {"formation_energy_eV_per_atom": -0.299, "energy_above_hull_meV_per_atom": 18, "cohesive_energy_eV_per_atom": 4.74, "band_gap_eV": 0.0, "states_at_fermi_level_per_eV_per_atom": 0.41, "unenhanced_sommerfeld_coefficient_mJ_per_K2_per_mol_of_atoms": 0.96, "density_g_per_cm3": 5.77, "volume_Å3_per_atom": 13.6, "magnetic_order": "none", "dimensions_of_bonding": 3, "is_polar": false, "nearest_neighbours_Å": {"Ni–C": 1.89, "Ni–Si": 2.33, "Ca–Ni": 2.85}, "neighbours": {"Ca": "12 Ni (6 at 2.85, 3 at 3.15 and 3 at 3.23 Å), 3 Si at 3.17 Å and 3 Ca at 3.48 Å", "Ni": "1 C at 1.89 Å, 1 Si at 2.33 Å, 4 Ni (2 at 2.45 and 2 at 2.49 Å) and 4 Ca (2 at 2.85, 1 at 3.15 and 1 at 3.23 Å) [2 more Ni at 2.85 Å]", "Si": "6 Ni at 2.33 Å and 6 Ca at 3.17 Å [icosahedron]", "C": "6 Ni at 1.89 Å [CNi₆ octahedron, angles 82 to 98°]"}, "lowest_mixture_of_other_formulas": [{"formula": "CaNi4Si", "space_group": "Cmmm", "share_of_atoms": 0.6, "formation_energy_eV_per_atom": -0.399, "structure_is_from": "our own calculations"}, {"formula": "CaNi3", "space_group": "R-3m", "share_of_atoms": 0.2, "formation_energy_eV_per_atom": -0.115, "structure_is_from": "the Materials Project"}, {"formula": "CaNiC2", "space_group": "Cc", "share_of_atoms": 0.2, "formation_energy_eV_per_atom": -0.273, "structure_is_from": "our own calculations"}], "energy_above_that_mixture_meV_per_atom": 18}, "notes_on_the_results": {"notes": ["The formation energy is relative to fcc Ca, ferromagnetic fcc Ni, diamond Si and graphite.", "The relaxed crystal is itself among the listed phases, one from Alexandria.", "No lower state came from starting with parallel spins."]}, "run_times": {"relaxation_and_ground_state": ["The learned potential PET-OMat, first guess at the structure, which DFT may not use (10 atoms): 9 s on 4 vCPUs (Intel Xeon).", "r²SCAN single point, 5 runs (10 atoms): from 9 s (245 k-points, light settings) to 18 s (675 k-points) on 4 vCPUs (AMD EPYC), summing to 64 s.", "r²SCAN relaxation (10 atoms, 320 k-points, 6 steps): 9 s on 16 vCPUs (AMD EPYC).", "r²SCAN single point with band energies (10 atoms, 432 k-points, bands at 165 k-points): 11 s on 16 vCPUs (AMD EPYC).", "Together these used 10 vCPU-minutes."]}}